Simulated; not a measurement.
{"formula": "Nb4ZnGa", "space_group": "P4/mcc", "property": "electric field gradients and quadrupole couplings", "method": {"name": "r²SCAN", "program": "dft", "known_error": "In our tests on 74 crystals, 83 quadrupole couplings of various elements lay typically 10% from the measured ones, and within 25% four times in five, though small ones can be far off."}, "notes": ["The gradients are for atoms at rest. Vzz is the tensor's principal value of largest size. A coupling is the size of eQVzz/h, for the isotope's tabulated quadrupole moment Q (Stone, IAEA, INDC(NDS)-0833, 2021)."], "caution": "Some of these results are doubtful; see the notes after them.", "values": {"sites": {"Nb": {"Vzz_1e21_V_per_m2": 5.86, "asymmetry": 0.48, "isotope": "93Nb", "quadrupole_coupling_size_MHz": 45.3, "highest_NQR_line_MHz": 7.41}, "Zn": {"Vzz_1e21_V_per_m2": 2.08, "asymmetry": 0.0, "isotope": "67Zn", "quadrupole_coupling_size_MHz": 6.13, "highest_NQR_line_MHz": 1.84}, "Ga": {"Vzz_1e21_V_per_m2": 6.49, "asymmetry": 0.0, "Vzz_axis": "along c (towards a neighbouring Ga)", "isotope": "69Ga", "quadrupole_coupling_size_MHz": 26.8, "highest_NQR_line_MHz": 13.4}}}, "structure": {"cell": {"a": 6.271, "c": 5.151}, "sites": [["Nb", "8m", 0.1522, 0.3441, 0], ["Zn", "2a", 0, 0, 0.25], ["Ga", "2c", 0.5, 0.5, 0.25]], "relaxed_in": "r²SCAN", "starting_structure": "a calculated one from the Alexandria database"}, "ground_state": {"method": "r²SCAN", "program": "dft", "energy_above_hull_meV_per_atom": 75, "magnetic_order": "none"}, "notes_on_the_results": {"notes": ["By Löwdin's projections, Ga's p orbital along the axis of Vzz holds 0.74 electrons, and the two across it 0.94 each on average. These counts move charge from anions to cations, so they compare only between sites with like neighbours, and to about 0.03 electron. In our tests such counts followed large changes of a gradient, but not always those of about 10%.", "At Nb and Zn, a coarser mesh of k-points may change the gradient by up to a quarter, or by 0.04 × 10²¹ V/m² where it is small."]}, "run_times": {"this_property": ["r²SCAN single point with electric field gradients (12 atoms, 882 k-points): 13 s on 16 vCPUs (AMD EPYC).", "r²SCAN single point with electric field gradients (12 atoms, 432 k-points): 16 s on 4 vCPUs (AMD EPYC).", "r²SCAN single point (12 atoms, 432 k-points): 22 s on 4 vCPUs (AMD EPYC).", "Together these used 6.0 vCPU-minutes."]}}